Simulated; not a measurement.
{"formula": "BaMg2Au4Al", "space_group": "R-3m", "property": "Bader charges", "method": {"name": "r²SCAN, with Bader's analysis of the density", "program": "our DFT code", "known_error": "In our tests on over 100 crystals, our DFT code's and VASP's mean charges of an element differed by 0.01 e in the median, and by about 0.3 e at most, in perchlorates, where our DFT code's match a calculation with all the electrons."}, "notes": ["Sites are numbered by element in the order of the structure's list, and are given only where an element's atoms differ by 0.05 e or more.", "A Bader charge is not an oxidation state: in a salt it's usually smaller, and in an alloy it also counts how the atoms share the space.", "Our own script averages the atoms' charges, and gives any maximum of the density on a bond between two like atoms of a non-metal or metalloid to those atoms.", "Electrons between the atoms, as in an electride, count as an atom's unless the density has a maximum there.", "The values leave out spin–orbit coupling."], "values": {"mean_charges_e": {"Ba": 1.31, "Mg": 1.58, "Au": -1.55, "Al": 1.74}, "charges_of_unlike_sites_e": {"Au1": -1.44, "Au2": -1.67}, "mean_basin_volumes_Å3": {"Ba": 28.8, "Mg": 6.4, "Au": 31.4, "Al": 7.6}}, "structure": {"cell": {"a": 4.527, "c": 29.535}, "sites": [["Ba", "3a", 0, 0, 0], ["Mg", "6c", 0, 0, 0.2333], ["Au", "6c", 0, 0, 0.1382], ["Au", "6c", 0, 0, 0.4091], ["Al", "3b", 0, 0, 0.5]], "relaxed_in": "r²SCAN", "starting_structure": "a calculated one from the Alexandria database"}, "ground_state": {"method": "r²SCAN", "program": "our DFT code", "energy_above_hull_meV_per_atom": 90, "magnetic_order": "none"}, "run_times": {"this_property": ["Our DFT code, r²SCAN single point with Bader charges (8 atoms, 578 k-points): 33 s on 4 vCPUs (Intel Xeon)."]}}